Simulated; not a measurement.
{"compound": "Cu(C5H2F7N2)2", "formula": "C10H4CuF14N4", "g_per_mol": 509.7, "ligands_with_charges_guessed_from_their_bond_lengths": {"C5H2F7N2": "N=C(C(F)=C([NH-])C(F)(F)F)C(F)(F)F, bound by 2 N"}, "crystal": "The start is a measured structure (at 100 K, Victor N. Khrustalev et al., 2012, doi:10.1021/ic300814w; COD 4330577). As it's used here, it's in P4_2/n and is made of molecules, with 4 C10H4CuF14N4 in a primitive cell.", "method": "Plane-wave PAW DFT in VASP 6.6.1, at 520 eV, without spin–orbit coupling. rev-vdW-DF2 relaxed the crystal, with its cell and in its starting symmetry unless a mode at Γ proved clearly unstable, and the free molecule. r²SCAN-D4, r²SCAN+rVV10 and, in all but the dearest crystals, PBE0-D4 are single points on those structures. The compound is taken to stay this crystal and to evaporate whole: melting, other crystal forms, the loss of a ligand and decomposition weren't calculated, so a value doesn't show that it can be sublimed. Each molecule is in a cube that keeps it over 9 Å from its images, with a dipole correction. The crystal's k-mesh is 3×1×1 for its energies, in a primitive cell of 5.5×16.9×16.9 Å, and repeats over at least 10.5 Å for its relaxation. PBE0's exact exchange is cut off at 7 Å in both phases. No larger or smaller molecule was tried in the vapour. Every method shares rev-vdW-DF2's harmonic vibrations. The crystal has no thermal expansion or disorder, which overstates the entropy of sublimation and the pressure. The gas is ideal, with one conformer and any mirror image. Above its melting point the real pressure is the liquid's, which is lower. The vibrations come from finite differences, of 0.015 Å in the gas and 0.015 Å in the crystal, in a cell of 264 atoms at one k-point, with Phonopy and no dipole–dipole correction. Imaginary modes count as real, and none as under 8 cm⁻¹. By our own approximation, each group that can turn has a weak further spring, so that its entropy tends to a free rotor's and doesn't grow without limit.", "known_errors": ["In a check against measurements, rev-vdW-DF2 met our marks for enthalpies and temperatures, but missed our mark for changes between like compounds. They're mostly halides, carbonyls, cyclopentadienyls and β-diketonates, with no amide or alkoxide. Some vibrations, single points and gases' shapes were redone after its first scores.", "On 69 measured crystals the enthalpy's mean error was 13% in rev-vdW-DF2, 13% in r²SCAN-D4, 19% in r²SCAN+rVV10 and 11% in PBE0-D4, with biases of +8%, +3%, +17% and +3%. Part of that is the measurements', as two of one compound differ by 13% on average, in the 39 that have several. In rev-vdW-DF2 the change between 92 like pairs was off by 14 kJ/mol (81% of its mean size), with the right sign in 40 of the 53 changes of 10 kJ/mol or more.", "On 29, the kelvins at which a measured pressure is reached were off by 8%, 12%, 8% and 12%, in that order of methods, and the pressures by a mean 1.0, 1.6, 1.0 and 1.7 powers of ten. For the 16 metal-organics, hypothetical packings included, log10 of the calculated pressure over the measured one averaged +1.2, +1.9, +0.1 and +2.4, and 9 M(acac)3's entropies of sublimation were 12 to 20% too high, which r²SCAN+rVV10's high enthalpies offset.", "Hypothetical packings were off by 24% in 25 enthalpies and 15% in 6 temperatures, in rev-vdW-DF2. The worst temperature, ZrBr4's, was off by -44%.", "A second DFT program, our DFT code, repeated 44 early crystals' static energies on the same structures. It differed by a mean 1.5% in r²SCAN+rVV10, but was always lower in rev-vdW-DF2: by 4 to 7% for compounds with carbon, and by up to 18% for halides.", "In small crystals, 680 eV (six tested) or finer grids (five) moved the static energies by 0.6% at most. Another 3 Å on the least vacuum and the mesh's least repeat (eleven) moved them by up to 0.3%, or 2% in SbI3. A larger cell for the vibrations moved six crystals' entropies by up to 1.6%, and their lowest optical modes by up to 7%, but in 39 whose first cell had forces of over 0.04 eV/Å it moved the entropy by up to 6%, and in 17 of those a low mode by 10 to 58%. ", "For a random 30 early molecules of over 35 atoms, a longer search of the gas's shapes, from another seed, gained at most 0.6 kJ/mol (0.3% of the static energy). "], "spin": {"net_unpaired_electrons": "1", "about": "The lowest that was found in r²SCAN, for the molecule in its starting shape. It's held in both phases, with the crystal's molecules parallel.", "others_in_kJ_per_mol_above_it": {"3": 188}}, "sublimation": [{"change": "Cu(C5H2F7N2)2, crystal → Cu(C5H2F7N2)2, gas", "static_energy_kJ_per_mol": {"rev-vdW-DF2": 111.1, "r²SCAN-D4": 119.1, "r²SCAN+rVV10": 140.9, "PBE0-D4": 107.6, "range": "33.3 kJ/mol, 28% of their mean size"}, "enthalpy_at_298_K_kJ_per_mol": {"rev-vdW-DF2": 106.6, "r²SCAN-D4": 114.5, "r²SCAN+rVV10": 136.3, "PBE0-D4": 103.0, "range": "33.3 kJ/mol, 29% of their mean size"}, "entropy_at_298_K_and_1_bar_J_per_mol_K": 218, "zero_point_change_kJ_per_mol": -1.8}], "vapour_pressure_over_the_crystal": {"°C": [25, 75, 125, 175], "log10_Pa": {"r²SCAN-D4": [-3.7, -0.8, 1.3, 3.0], "r²SCAN+rVV10": [-7.5, -4.1, -1.5], "PBE0-D4": [-1.7, 0.9, 2.8, 4.3]}, "K_at_which_it_is_133_Pa_(1_Torr)": {"rev-vdW-DF2": 391, "r²SCAN-D4": 421, "r²SCAN+rVV10": 503, "PBE0-D4": 378, "range": "125 K, 30% of their mean size"}}, "parts_of_the_first_static_energy_kJ_per_mol": {"parting_the_rigid_molecules_in_rev-vdW-DF2": 120.8, "their_relaxing_in_the_gas_in_rev-vdW-DF2": -9.7, "the_D4_term_of_r²SCAN-D4": 68.9, "the_D4_term_of_PBE0-D4": 113.9}, "in_rev-vdW-DF2": {"mean_bonds_Å": {"measured": {"Cu–N": 1.95}, "relaxed_crystal": {"Cu–N": 1.957}, "gas": {"Cu–N": 1.942}}, "crystal": {"density_g_per_cm3": 2.153, "short_contacts_between_molecules_Å": {"F···H": 2.36, "F···F": 2.74, "F···N": 3.03, "Cu···C": 3.58}, "lowest_optical_modes_at_Γ_cm-1": "5 15 17 18 18 19 19 20 24 25 26 26", "space_group": "P4_2/n", "hall_symbol": "P 4n -1n", "cell_Å_and_degrees": [16.939, 16.939, 5.479, 90.0, 90.0, 90.0], "fractional_sites": "Cu 0.7500 0.7500 0.7500; F 0.5793 0.7078 0.4155; F 0.6661 0.5737 0.4841; F 0.5723 0.5546 0.2135; F 0.6932 0.5156 0.1359; F 0.5866 0.8671 0.4756; F 0.5839 0.9285 0.1244; F 0.4988 0.8339 0.1980; N 0.7190 0.6580 0.9435; N 0.6789 0.8168 0.9411; C 0.6292 0.7200 0.2214; C 0.6685 0.6543 0.1261; C 0.6325 0.7960 0.1235; C 0.6493 0.5742 0.2409; C 0.5758 0.8567 0.2320; H 0.7389 0.6034 0.8917; H 0.6707 0.8742 0.8884"}, "gas": {"Cu(C5H2F7N2)2": {"search": "The learned potential OrbMol-v2 relaxed 16 shaken starts, with any groups turned, and no other isomer tried. DFT relaxed the shape that it has in the crystal's start, and the potential's lowest. They ended within 0.3 kJ/mol.", "ligand_atoms_at_bonding_distance": "Cu has 4 N", "dipole_D_in_r²SCAN": 0.01, "symmetry_within_0.3_Å": {"symmetry_number": 4, "is_chiral": true}, "lowest_modes_cm-1": "15 19 27 40 41 46 46 63 71 93 106 113", "structure_Å": "Cu 0.000 0.000 0.000; F -0.910 3.413 -3.069; F 0.910 -3.413 3.069; F -2.850 4.141 -1.192; F -3.556 2.629 -2.624; F -3.892 2.350 -0.476; F 1.873 3.688 -3.056; F 2.810 1.710 -3.175; F 1.156 2.214 -4.523; F 3.512 -3.122 2.089; F 3.063 -1.770 3.765; F 4.014 -0.993 1.949; F -1.828 -3.195 3.591; F -1.369 -4.585 1.950; F -2.932 -3.067 1.702; N -1.533 1.142 -0.340; N 1.007 0.833 -1.436; N 1.585 -0.561 0.971; N -1.059 -1.414 0.805; C -0.644 2.414 -2.171; C 0.644 -2.414 2.171; C -1.661 2.065 -1.275; C 0.625 1.823 -2.222; C 1.705 -1.579 1.803; C -0.669 -2.310 1.694; C -2.994 2.808 -1.402; C 1.614 2.370 -3.255; C 3.078 -1.877 2.413; C -1.697 -3.301 2.244; H -2.391 1.009 0.201; H 1.975 0.551 -1.603; H 2.474 -0.083 0.804; H -2.058 -1.476 0.598"}}}, "run_times": ["r²SCAN single point on a molecule, to choose its spin, in VASP, 2 runs (33 atoms): 193 to 410 s each on 16 vCPUs (AMD EPYC).", "rev-vdW-DF2 relaxation of a crystal and its cell in VASP (132 atoms): 3,860 s on 16 vCPUs (AMD EPYC).", "rev-vdW-DF2 force constants of a crystal by finite differences in VASP, 13 runs (264 atoms): 3,916 to 6,581 s each on 32 vCPUs (AMD EPYC, Intel Xeon).", "phonons and free energies from the force constants, in Phonopy (132 atoms): 3 s on 4 vCPUs (AMD EPYC).", "single points on a crystal, up to r²SCAN+rVV10, in VASP (132 atoms): 3,112 s on 16 vCPUs (AMD EPYC).", "single points on a crystal, up to PBE0, in VASP (132 atoms): 21,169 s on 32 vCPUs (AMD EPYC).", "rev-vdW-DF2 single point on a molecule in its crystal's shape, in VASP (33 atoms): 330 s on 16 vCPUs (AMD EPYC).", "a search of a molecule's shapes, with the learned potential OrbMol-v2 (33 atoms): 41 s on 8 vCPUs (AMD EPYC).", "rev-vdW-DF2 relaxation of a molecule in VASP, 2 runs (33 atoms): 1,675 to 2,079 s each on 16 vCPUs (AMD EPYC).", "rev-vdW-DF2 force constants of a molecule by finite differences in VASP, 2 runs (33 atoms): 3,028 to 3,574 s each on 16 vCPUs (AMD EPYC).", "single points on a molecule, up to r²SCAN+rVV10, in VASP (33 atoms): 1,729 s on 16 vCPUs (AMD EPYC).", "single points on a molecule, up to PBE0, in VASP (33 atoms): 1,075 s on 16 vCPUs (AMD EPYC)."]}